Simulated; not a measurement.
{"formula": "Pt2InSe3", "space_group": "P-3m1", "property": "plasma frequency and Fermi velocity", "method": {"name": "r²SCAN", "program": "The DFT code and BoltzTraP2 26.3.1", "known_error": "In our tests on 28 metals, its plasma frequencies missed the measured ones by 13% in the median and were mostly too high, most of all in the magnets Fe and FeSn, at 1.7 and 2.6 times the measured."}, "notes": ["BoltzTraP2 interpolated the bands from 1539 irreducible k-points. The sums over the Fermi surface are at 300 K, without spin–orbit coupling. The plasma frequency is Drude's, unscreened. All electrons are taken to have one mean free path λ, which isn't calculated. Correlations that make electrons heavier are left out."], "values": {"plasma_frequency_eV": 2.43, "rms_fermi_velocity_1e5_m_per_s": 4.58, "resistivity_times_mean_free_path_1e-16_ohm_m2": 42.7, "lowest_plasma_frequency_eV": 2.25, "highest_plasma_frequency_eV": 2.51, "resistivity_times_mean_free_path_along_best_axis_1e-16_ohm_m2": 40.6, "resistivity_times_mean_free_path_along_worst_axis_1e-16_ohm_m2": 47.9}, "structure": {"cell": {"a": 7.531, "c": 5.299}, "sites": [["Pt", "1a", 0, 0, 0], ["Pt", "3e", 0.5, 0, 0], ["In", "2d", "1/3", "2/3", 0.3423], ["Se", "6i", 0.1715, 0.8285, 0.7626]], "relaxed_in": "r²SCAN", "starting_structure": "a calculated one, made by putting other elements into a structure from the Materials Project or the Crystallography Open Database and relaxing it with the learned potential PET-OMat"}, "ground_state": {"method": "r²SCAN", "program": "dft", "energy_above_hull_meV_per_atom": 13, "magnetic_order": "none"}, "notes_on_the_results": {"notes": ["The plasma frequency is 2.51 eV in the ab plane and 2.25 along c, with a root mean square of 2.43. On their own k-mesh, these sums have 0.23 states per eV and atom at the Fermi level.", "The resistivity times λ is 40.6 × 10⁻¹⁶ Ω m² in the ab plane and 47.9 along c, with a harmonic mean of 42.7."]}, "run_times": {"this_property": ["r²SCAN single point with band energies, 10 runs (12 atoms, 243 k-points): from 9 s (bands at 37 k-points) to 50 s (bands at 769 k-points) on 16 vCPUs (AMD EPYC), summing to 4.9 min.", "BoltzTraP2, band interpolation and Boltzmann transport, 5 runs (12 atoms, 4 bands): from 3 s (37 irreducible k-points) to 19 s (1,539 irreducible k-points) on 4 vCPUs (AMD EPYC), summing to 36 s.", "Together these used 81 vCPU-minutes."]}}